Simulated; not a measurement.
{"formula": "La2ScInO6", "space_group": "P2_1/c", "property": "refractive index and optical absorption", "method": {"name": "r²SCAN by independent particles, moved to HSE06's gap, without excitons, local fields, phonons or spin–orbit coupling", "program": "dft", "known_error": "In our tests on 54 crystals with direct gaps over 1.2 eV, it missed the refractive index measured below the gap by 3% on average, while Abbe numbers were about a quarter too high, and absorption near the edge was often only half the measured."}, "notes": ["r²SCAN misplaces the f levels of La, so the transitions from or to them are unreliable.", "Coordinates of k are in the reciprocal axes of the conventional cell.", "The remaining notes are on the crystal's structure and ground state.", "The gap in r²SCAN is typically 20 to 30% too narrow, by our tests."], "structure": {"cell": {"a": 5.706, "b": 5.872, "c": 9.969, "beta": 124.92}, "sites": [["La", "4e", 0.2638, 0.0488, 0.7507], ["Sc", "2a", 0, 0, 0], ["In", "2d", 0.5, 0, 0.5], ["O", "4e", 0.1403, 0.0385, 0.2457], ["O", "4e", 0.2536, 0.7056, 0.0574], ["O", "4e", 0.3504, 0.1971, 0.0545]], "relaxed_in": "r²SCAN", "starting_structure": "a calculated one from the Alexandria database"}, "values": {"refractive_index_at_long_wavelengths": 2.03, "electronic_permittivity": 4.11, "refractive_index_at_589_nm": 2.06, "refractive_index_at_589_nm_by_polarisation": {"nearly perpendicular to the ab plane": 2.04, "along b": 2.07, "at 4° from a": 2.08}, "birefringence_at_long_wavelengths": 0.033, "birefringence_at_589_nm": 0.035, "abbe_number": 41, "onset_of_direct_absorption_at_1_per_μm_eV": 6.28, "onset_above_band_gap_eV": 0.35, "onset_of_direct_absorption_at_10_per_μm_eV": 6.43, "direct_absorption_at_589_nm_per_μm": 0, "efficiency_of_an_ideal_solar_cell_0.5_μm_thick_by_direct_absorption_percent": 0.0}, "ground_state": {"method": "r²SCAN", "program": "dft", "energy_above_hull_meV_per_atom": 0, "magnetic_order": "none"}, "notes_on_the_results": {"notes": ["Every transition is moved up by 1.20 eV, which makes the least direct gap 6.01 eV, as in HSE06. The band gap in HSE06 is 5.94 eV, and without phonons nothing is absorbed between the two.", "The transition across r²SCAN's least direct gap, at the zone-boundary point k = (0.5, 0, −1), is weak: its Kane energy 2|p|²/m is 0.02 eV, as a mean over polarisations. The first transition at that point whose mean Kane energy is 1 eV or more lies 0.38 eV higher.", "Some polarisation reaches 1 per μm at 6.22 eV, and at 6.36 eV all of them do, a spread of 0.14 eV. The first polarisation lies at 25° from a and the last at 54° from c, 84° apart.", "Up to 13 eV, the mean ε₂, smoothed, has peaks of 6.1 at 8.8 eV and 6.0 at 10.2 eV.", "The onsets share the error of HSE06's gap. In our tests on crystals other than halides to which it gave 4 to 6 eV, HSE06 missed 14 measured band gaps by 0.4 eV on average, nearly always too narrow, and 28 edges of absorption by as much, either way."]}, "run_times": {"this_property": ["HSE06 single point with band energies (20 atoms, 24 k-points, bands at 6 k-points): 27 s on 16 vCPUs (AMD EPYC).", "r²SCAN single point with independent-particle optics, 2 runs (20 atoms, 75 k-points): 31 s (1 k-point for the optics, 96 empty bands) and 11 min (118 empty bands) on 4 vCPUs (AMD EPYC).", "Together these used 54 vCPU-minutes."]}}